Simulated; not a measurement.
{"formula": "NbCoRuPt", "space_group": "Pmmm", "property": "surface energy and work function", "of": {"face": "(1 1 1)", "termination": "NbCoRuPt, with NbCoRuPt at 2.22 Å beneath it as cut"}, "method": {"name": "r²SCAN on a slab", "program": "dft", "known_error": "In our r²SCAN tests on four faces of Fe and Ni, work functions were 0.25 to 1.0 eV too low, and Fe's mean surface energy matched measurement; other magnets' are untested."}, "notes": ["The slab was started in the crystal's magnetic order, and no other was tried at the face.", "The surface stress is rough: in our test on one face of a metal, it went from 0.8 to 1.9 N/m with the mesh and the thickness.", "The moments are sizes, for each element's outermost atoms, however deep those lie. Each is within a sphere whose radius is about 0.4 of its atom's shortest bond, so a change in that bond at the face changes the value by that alone.", "The cut breaks 7.8 Co–Pt (2.68 Å), 7.8 Co–Ru (2.73 Å), 7.8 Nb–Co (2.76 Å), 7.8 Nb–Pt (2.73 Å), 7.8 Nb–Ru (2.68 Å) and 7.8 Ru–Pt (2.76 Å) bonds per nm², for the two new faces together.", "The slab is bare and stoichiometric. A learned potential (PET-OMat) chose its cut and starting positions, from which r²SCAN relaxed it. A reconstruction may have been missed, and no other thickness was tried.", "The values leave out spin–orbit coupling.", "The remaining notes are on the crystal's structure and ground state.", "r²SCAN puts the magnetic metals Cr, Fe and Co too low in energy beside many of their compounds, so one that has been made can seem unstable, most of all where that element is among its competing phases.", "r²SCAN can give a metal moments that are too large, or that the real one lacks, and can choose the wrong order."], "values": {"surface_energy_J_per_m2": 2.39, "work_function_eV": 4.87, "tensile_surface_stress_averaged_over_directions_N_per_m": 2.3, "outer_atoms_move_out_from_slab_middle_A": {"Pt": 0.02, "Nb": -0.1, "Ru": -0.07, "Co": -0.07}, "moment_within_spheres_of_topmost_atoms_μB": {"Co": 1.83}, "their_moment_within_spheres_in_the_crystal_μB": {"Co": 1.63}}, "structure": {"cell": {"a": 3.833, "b": 3.743, "c": 3.966}, "sites": [["Nb", "1a", 0, 0, 0], ["Co", "1d", 0.5, 0, 0.5], ["Ru", "1f", 0.5, 0.5, 0], ["Pt", "1g", 0, 0.5, 0.5]], "relaxed_in": "r²SCAN", "starting_structure": "a calculated one from the Alexandria database", "slab": {"atoms": 40, "thickness_A": 11.1, "surface_cell": {"a": 5.52, "b": 9.3, "gamma": 91.2}}}, "ground_state": {"method": "r²SCAN", "program": "dft", "energy_above_hull_meV_per_atom": 45, "magnetic_order": "antiferromagnetic"}, "run_times": {"this_property": ["The learned potential PET-OMat, first guess at the structure, which DFT may not use (8 atoms): 9 s on 4 vCPUs (AMD EPYC).", "The learned potential PET-OMat, screening and relaxations of candidate slabs, 3 runs (at most 96 atoms): from 18 s (1 face) to 79 s (12 faces) on 16 vCPUs, summing to 1.9 min.", "r²SCAN relaxation in a fixed cell, 3 runs (spin-polarised, cell with vacuum): from 86 s (24 atoms, 50 k-points, 4 steps) to 92 s (40 atoms, 28 k-points, 5 steps) on 16 vCPUs, summing to 4.5 min.", "r²SCAN single point, 6 runs (spin-polarised): from 46 s (24 atoms, 105 k-points, cell with vacuum) to 4.5 min (24 atoms, 120 k-points, cell with vacuum) on 16 vCPUs, summing to 12 min.", "Together these used 4.8 vCPU-hours.", "These runs were for 3 cuts of its faces together."]}}